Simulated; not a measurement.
{"formula": "Cs4MnAs2S8", "space_group": "P-1", "property": "surface energy and band edges", "of": {"face": "(-1 1 1)", "termination": "S, with 2 Cs at 0.13 Å beneath it as cut"}, "method": {"name": "r²SCAN+rVV10 on a slab, with HSE06 for the band edges that are marked so", "program": "dft", "known_error": "Magnets with a gap are untested, and on ten faces of other crystals ionisation energies were on average 0.8 eV too low in r²SCAN and 0.4 eV off in HSE06, and up to 1.7 and 1.1 too low."}, "notes": ["The slab was started in the crystal's magnetic order, and no other was tried at the face.", "The band edges are the crystal's own, and leave out the face's states in the gap.", "The moments are sizes, for each element's outermost atoms, however deep those lie. Each is within a sphere whose radius is about 0.4 of its atom's shortest bond, so a change in that bond at the face changes the value by that alone.", "The cut breaks 11.0 Cs–S (3.34 to 3.85 Å) and 2.4 Mn–S (2.59 to 2.84 Å) bonds per nm², for the two new faces together.", "The slab's atoms weren't shaken in DFT, so any distortion that orders the orbitals at the face may have been missed. In our tests with a U on six faces whose ions have a choice of orbitals, shaking lowered two surface energies, by 12 and 23%.", "The slab is bare and stoichiometric. A learned potential (PET-OMat) chose its cut and starting positions, from which r²SCAN+rVV10 relaxed it, with its middle held. A reconstruction may have been missed.", "The remaining notes are on the crystal's structure and ground state.", "Without a U, the gap in r²SCAN+rVV10 of a compound with moments on an open d shell can be several times too narrow.", "r²SCAN+rVV10 can choose the wrong magnetic order, or give one to a crystal that really has none."], "values": {"surface_energy_J_per_m2": 0.21, "ionisation_energy_eV": 4.36, "electron_affinity_eV": 2.54, "ionisation_energy_hse06_eV": 5.04, "electron_affinity_hse06_eV": 2.14, "gap_at_face_eV": 1.69, "empty_surface_states_below_conduction_bottom_eV": 0.14, "tensile_surface_stress_averaged_over_directions_N_per_m": 0.2, "outer_atoms_move_out_from_slab_middle_A": {"S": 0.06}, "moment_within_spheres_of_topmost_atoms_μB": {"Mn": 4.19}, "their_moment_within_spheres_in_the_crystal_μB": {"Mn": 4.38}}, "structure": {"cell": {"a": 9.325, "b": 9.421, "c": 11.258, "alpha": 105.17, "beta": 103.27, "gamma": 92.14}, "sites": [["Cs", "2i", 0.0751, 0.4784, 0.2505], ["Cs", "2i", 0.2432, 0.0258, 0.0488], ["Cs", "2i", 0.3826, 0.3158, 0.8775], ["Cs", "2i", 0.401, 0.2596, 0.4886], ["Mn", "2i", 0.1493, 0.8637, 0.5718], ["As", "2i", 0.0461, 0.8886, 0.2741], ["As", "2i", 0.3607, 0.6929, 0.756], ["S", "2i", 0.0074, 0.2561, 0.9143], ["S", "2i", 0.0198, 0.1163, 0.273], ["S", "2i", 0.0961, 0.1649, 0.6098], ["S", "2i", 0.1963, 0.5947, 0.577], ["S", "2i", 0.2655, 0.8683, 0.3837], ["S", "2i", 0.2775, 0.6729, 0.9135], ["S", "2i", 0.3931, 0.9236, 0.7494], ["S", "2i", 0.4345, 0.4097, 0.2363]], "relaxed_in": "r²SCAN+rVV10", "starting_structure": "a measured one from the Crystallography Open Database", "slab": {"atoms": 180, "thickness_A": 16.9, "surface_cell": {"a": 12.87, "b": 26.01, "gamma": 101.0}}}, "ground_state": {"method": "r²SCAN+rVV10", "program": "dft", "energy_above_hull_meV_per_atom": 5, "magnetic_order": "antiferromagnetic"}, "run_times": {"this_property": ["The learned potential PET-OMat, first guess at the structure, which DFT may not use (60 atoms): 11 s on 4 vCPUs (AMD EPYC).", "The learned potential PET-OMat, screening and relaxations of candidate slabs, 4 runs: from 88 s (at most 96 atoms, 1 face) to 12 min (at most 200 atoms, 11 faces) on 16 vCPUs (AMD EPYC), summing to 17 min.", "r²SCAN+rVV10 relaxation in a fixed cell, 9 runs (spin-polarised, cell with vacuum): from 64 s (60 atoms, 2 k-points, 5 steps) to 9.3 min (120 atoms, 6 k-points, 8 steps) on 16 vCPUs (AMD EPYC), summing to 28 min.", "r²SCAN+rVV10 relaxation in a fixed cell (180 atoms, 2 k-points, spin-polarised, cell with vacuum, 6 steps): 4.0 min on 32 vCPUs (AMD EPYC).", "r²SCAN+rVV10 single point, 19 runs (spin-polarised): from 42 s (60 atoms, 10 k-points) to 7.0 min (120 atoms, 12 k-points, cell with vacuum) on 16 vCPUs (AMD EPYC), summing to 37 min.", "r²SCAN+rVV10 single point with band energies, 6 runs (spin-polarised): from 35 s (60 atoms, 6 k-points, bands at 1 k-point) to 12 min (180 atoms, 2 k-points, bands at 10 k-points, cell with vacuum) on 16 vCPUs (AMD EPYC), summing to 42 min.", "HSE06 single point with band energies (60 atoms, 4 k-points, bands at 2 k-points, spin-polarised): 4.0 min on 32 vCPUs (AMD EPYC).", "HSE06 single point, 5 runs (spin-polarised, cell with vacuum): from 4.4 min (60 atoms, 2 k-points) to 9.4 min (60 atoms, 4 k-points) on 16 vCPUs (AMD EPYC), summing to 33 min.", "Together these used 46 vCPU-hours.", "These runs were for 5 cuts of its faces together."]}}